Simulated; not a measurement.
{"formula": "Zn2CoWO6", "space_group": "R3", "property": "orbital make-up of the electronic states", "method": {"name": "r²SCAN+U (U = 2.3 eV on Co and 3 eV on W), with Löwdin's projections of the states", "program": "our DFT code", "known_error": "In our tests on eleven compounds of Cr to Ni, VASP's U, which acts on other orbitals than our DFT code's, gave the d states 1 to 9 points more of the valence edge, in one made the lowest empty state another band's, and moved the d states' centre up by up to 0.4 eV and the anion's p down by up to 0.6 in the five where those were compared, while another choice of orbitals often changes a share by 10 to 60% of itself."}, "notes": ["Our DFT code projects the states on free atoms' orbitals, made orthogonal by Löwdin's method, and our own script averages over energy, so counts and shares are approximate.", "A shell's centre is the mean energy of the middle 80% of its filled states, over all its element's atoms, and its marks are the means around their 10% and 90% points. Its count includes its share of the bonds, so a formally empty shell has one too.", "What a shell has below the lowest energy that is counted, as in the 2s bands of N, O and F, is left out, so its count can be short.", "In our tests against measurement (in arXiv:1505.05245 and arXiv:2007.11150), r²SCAN put the d states of Zn and Cd 1.6 to 3.2 eV too high.", "Energies are from the valence-band top, and states are counted down to −12 eV, or −17 for Zn 3d. A shell may have gaps between its marks, so its centre is a mean and needn't be a level. Weight in a distant band can pull a mark far out, and the centre too.", "The U lowers the filled states of the shell that it acts on and raises the empty ones, so these figures depend on its size.", "The shares of the highest filled and the lowest empty state are means over any states that are degenerate with them. Those within 0.3 eV can differ, since a flatter band nearby can outweigh that state.", "The rest of the states lies in shells that aren't named, such as most elements' outer s, or in no orbital, as between the atoms. Most metals' empty p shells aren't projected on, so their neighbours' counts and shares take in part of that weight.", "These states are calculated without spin–orbit coupling, which would split W 5d.", "The remaining notes are on the crystal's structure and ground state.", "In our tests on oxides, the gap in r²SCAN with a U missed measured ones by 0.5 eV on average, and was about as often too wide as too narrow.", "r²SCAN+U can choose the wrong magnetic order, or give one to a crystal that really has none."], "caution": "The crystal's structure or ground state is in some doubt; see the notes after the results.", "values": {"filled_shells": {"Zn 3d": {"electrons_per_atom": 9.9, "centre_eV": -4.98, "lower_mark_eV": -6.1, "upper_mark_eV": -2.9}, "Co 3d": {"electrons_per_atom": 7.2, "centre_eV": -2.46, "lower_mark_eV": -5.3, "upper_mark_eV": -0.3}, "W 5d": {"electrons_per_atom": 3.0, "centre_eV": -5.08, "lower_mark_eV": -6.6, "upper_mark_eV": -2.3}, "O 2p": {"electrons_per_atom": 5.1, "centre_eV": -3.36, "lower_mark_eV": -6.3, "upper_mark_eV": -1.0}}, "shares_within_0.3_eV_of_the_valence_band_top_percent": {"Co 3d": 54, "O 2p": 40, "Zn 3d": 3, "W 5d": 1, "the rest": 2}, "shares_within_0.3_eV_of_the_conduction_band_bottom_percent": {"W 5d": 58, "O 2p": 18, "Co 3d": 10, "the rest": 13}, "shares_of_the_highest_filled_state_percent": {"Co 3d": 53, "O 2p": 43, "Zn 3d": 2, "W 5d": 1, "the rest": 1}, "shares_of_the_lowest_empty_state_percent": {"W 5d": 57, "O 2p": 15, "Co 3d": 13, "the rest": 15}}, "structure": {"cell": {"a": 5.184, "c": 13.841}, "sites": [["Zn", "3a", 0, 0, 0], ["Zn", "3a", 0, 0, 0.4615], ["Co", "3a", 0, 0, 0.7103], ["W", "3a", 0, 0, 0.2124], ["O", "9b", 0.0147, 0.645, 0.9471], ["O", "9b", 0.0494, 0.3676, 0.7831]], "relaxed_in": "r²SCAN+U (U = 2.3 eV on Co and 3 eV on W)", "starting_structure": "a calculated one from the Materials Project"}, "ground_state": {"method": "r²SCAN+U", "program": "our DFT code", "energy_above_hull_meV_per_atom": 57, "magnetic_order": "antiferromagnetic"}, "notes_on_the_results": {"notes": ["The remaining notes are on the crystal's structure and ground state.", "The crystal's relaxation began in space group P1 with 10 atoms in the primitive cell, and ended within 0.03 Å of the higher symmetry of space group R3.", "The electrons with a U may settle in several states, and this is the lowest that a search found in this cell."]}, "run_times": {"this_property": ["Our DFT code, r²SCAN+U single point with density of states (20 atoms, 6×6×6 k-mesh, 13×13×13 k-mesh for the density of states, spin-polarised): 2.8 min on 16 vCPUs (Intel Xeon)."]}}